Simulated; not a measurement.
{"formula": "Ti3Ni", "space_group": "Pm-3n", "property": "plasma frequency and Fermi velocity", "method": {"name": "r²SCAN", "program": "Our DFT code and BoltzTraP2 26.3.1", "known_error": "In our tests on 28 metals, its plasma frequencies missed the measured ones by 13% in the median and were mostly too high, most of all in the magnets Fe and FeSn, at 1.7 and 2.6 times the measured."}, "notes": ["BoltzTraP2 interpolated the bands from 900 irreducible k-points. The sums over the Fermi surface are at 300 K, without spin–orbit coupling, averaged over magnetic domains. The plasma frequency is Drude's, unscreened. All electrons are taken to have one mean free path λ, which isn't calculated. Correlations that make electrons heavier are left out.", "These are the figures of the magnetic order that is given, and can change much with that order."], "caution": "The crystal's structure or ground state is in some doubt; see the notes after the results.", "values": {"plasma_frequency_eV": 2.52, "rms_fermi_velocity_1e5_m_per_s": 2.02, "resistivity_times_mean_free_path_1e-16_ohm_m2": 17.5}, "structure": {"cell": {"a": 4.926}, "sites": [["Ti", "6c", 0.25, 0, 0.5], ["Ni", "2a", 0, 0, 0]], "relaxed_in": "r²SCAN", "starting_structure": "a calculated one from the Alexandria database"}, "ground_state": {"method": "r²SCAN", "program": "our DFT code", "energy_above_hull_meV_per_atom": 31, "magnetic_order": "antiferromagnetic", "kind_of_order_is_decided_in_this_method": false}, "repeats": [{"of": "a sum over the Fermi surface", "report": ["Fermi surface at 300 K, on the structure that our DFT code relaxed, by BoltzTraP2 on VASP's bands in r²SCAN without spin–orbit coupling, averaged over magnetic domains.", "The plasma frequency is 2.52 eV in all directions. The root-mean-square velocity is 2.02 × 10⁵ m/s. On its own k-mesh and at 300 K, this sum has 0.88 states per eV and atom at the Fermi level.", "With one mean free path for all electrons, the resistivity times that path is 17.6 × 10⁻¹⁶ Ω m² in all directions.", "Each run chooses its own uniform k-mesh, which here has 6,664 points, so part of any difference from another run may be the mesh's."], "run_times": {"this_calculation": ["BoltzTraP2, band interpolation and Boltzmann transport, 4 runs (16 atoms): from 6 s (32 bands, 130 irreducible k-points) to 10 s (28 bands, 900 irreducible k-points) on 4 vCPUs (AMD EPYC), summing to 34 s."]}}], "notes_on_the_results": {"notes": ["On their own k-mesh, these sums have 0.89 states per eV and atom at the Fermi level.", "The remaining notes are on the crystal's structure and ground state.", "The magnetic order is undecided, since the lowest states are too close to rank with confidence. DFT often gives a metal weak moments that the real one lacks, so this one's may not be real.", "In its magnetic order, a distortion strains the crystal by up to 1.1%, which is averaged out in the structure that is given."]}, "run_times": {"this_property": ["Our DFT code, r²SCAN single point with band energies, 9 runs (16 atoms, 432 k-points, spin-polarised): from 39 s (bands at 49 k-points) to 82 s (bands at 320 k-points) on 16 vCPUs (AMD EPYC), summing to 9.2 min.", "BoltzTraP2, band interpolation and Boltzmann transport, 4 runs (16 atoms): from 5 s (24 bands, 49 irreducible k-points) to 13 s (30 bands, 900 irreducible k-points) on 4 vCPUs (AMD EPYC), summing to 31 s.", "Together these used 2.5 vCPU-hours."]}}